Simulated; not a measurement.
{"formula": "V5Si3", "space_group": "P6_3/mcm", "property": "vacancy", "of": {"defect": "Si vacancy", "charge": 0}, "method": {"name": "r²SCAN supercell, relaxed in a fixed cell", "program": "dft", "known_error": "In 25 pure metals the vacancy's energy was 0.3 eV from the measured one on average and up to 1.1 eV off; no alloy or metallic compound was checked, and of magnetic compounds only two oxides, whose O vacancies were 0.3 and 0.9 eV too high."}, "notes": ["Those differ slightly, which adds to the error of any difference between the runs, and can by itself fail a check.", "It is in a ferrimagnetic supercell of 96 atoms that repeats every 9.6 Å.", "In the compound the chemical potential of Si is at most its element's, and wherever it is lower, the vacancy costs less by as much.", "The remaining notes are on the crystal's structure and ground state.", "A real form can lie above another if it is made at high pressure or temperature. DFT can also misrank two forms, as r²SCAN puts rutile above anatase, and hcp Co above bcc.", "r²SCAN can give a metal moments that are too large, or that the real one lacks, and can choose the wrong order."], "caution": "The crystal's structure or ground state is in some doubt; see the notes after the results.", "structure": {"cell": {"a": 7.106, "c": 4.802}, "sites": [["V", "4d", "1/3", "2/3", 0], ["V", "6g", 0.2463, 0, 0.25], ["Si", "6g", 0.6047, 0, 0.25]], "relaxed_in": "r²SCAN", "starting_structure": "a calculated one from the Materials Project"}, "values": {"formation_energy_with_its_atom_put_in_its_element_eV": 3.89, "the_same_with_no_atom_moved_eV": 4.1, "element_as": "Si (space group Fd-3m)", "change_of_net_moment_muB": -2.1}, "ground_state": {"method": "r²SCAN", "program": "dft", "energy_above_hull_meV_per_atom": 45, "magnetic_order": "ferrimagnetic", "kind_of_order_is_decided_in_this_method": false}, "notes_on_the_results": {"notes": ["Relaxing moves the nearest atoms: 9 V by between 0.14 Å inwards and 0.06 Å outwards; 2 Si by 0.06 Å outwards. The only distance that shortens by 0.4 Å or more, to under 3.6 Å, is V–V, from 3.03 to 2.53 Å.", "A learned potential (PET-OMat) gave DFT its first guess, and found no other low minimum by pushing the atoms around this vacancy.", "The remaining notes are on the crystal's structure and ground state.", "The crystal lies 45 meV per atom above another structure of this formula, a measured one (COD 1539602) in space group I4/mcm.", "The magnetic order is undecided, since the lowest states are too close to rank with confidence."]}, "run_times": {"this_property": ["The learned potential PET-OMat, relaxations of a supercell with a vacancy (95 atoms, 1 defect position): 29 s on 16 vCPUs (Intel Xeon).", "r²SCAN relaxation in a fixed cell (95 atoms, 3×3×3 k-mesh, spin-polarised, 5 steps): 60 min on 16 vCPUs (AMD EPYC).", "r²SCAN single point, 2 runs (spin-polarised): 22 s (16 atoms, 900 k-points) and 4.3 min (95 atoms, 3×3×3 k-mesh) on 16 vCPUs (AMD EPYC).", "r²SCAN single point (16 atoms, 162 k-points, spin-polarised): 25 s on 4 vCPUs (AMD EPYC).", "r²SCAN single point (95 atoms, 150 k-points, spin-polarised): 7.1 min on 32 vCPUs (AMD EPYC).", "r²SCAN relaxation in a fixed cell (96 atoms, 3×3×3 k-mesh, spin-polarised, 5 steps): 5.6 min on 16 vCPUs (AMD EPYC).", "Together these used 23 vCPU-hours.", "Its runs, timed or not, include those on the perfect crystal, but not any shared ones behind its element's energy."]}}